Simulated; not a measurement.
{"formula": "Tl3TiCl6", "space_group": "P2_1/c", "property": "a calculation that gave no result", "of": {"calculation": "magnetocrystalline anisotropy", "settings": {"functional": "r2SCAN", "self-consistent": false}}, "method": {"name": "magnetocrystalline anisotropy, for the crystal as relaxed in r²SCAN+U+rVV10 (U = 1.4 eV on Ti)", "program": "dft"}, "notes": ["The remaining notes are on the crystal's structure and ground state.", "In our tests on five chlorides and bromides, the gap in r²SCAN with a U was up to 1.5 eV too narrow.", "r²SCAN+U+rVV10 can choose the wrong magnetic order, or give one to a crystal that really has none.", "A U can give moments to a compound with one d electron that really has none, as it does the metal SrVO₃, and VO₂, whose ions really pair."], "caution": "The crystal's structure or ground state is in some doubt; see the notes after the results.", "structure": {"cell": {"a": 6.846, "b": 8.075, "c": 11.793, "beta": 119.5}, "sites": [["Tl", "2a", 0, 0, 0], ["Tl", "4e", 0.1991, 0.0863, 0.7465], ["Ti", "2d", 0.5, 0, 0.5], ["Cl", "4e", 0.1613, 0.1493, 0.4654], ["Cl", "4e", 0.2987, 0.7411, 0.4359], ["Cl", "4e", 0.4044, 0.0567, 0.2739]], "relaxed_in": "r²SCAN+U+rVV10 (U = 1.4 eV on Ti)", "starting_structure": "a calculated one from the Alexandria database"}, "ground_state": {"method": "r²SCAN+U+rVV10", "program": "dft", "energy_above_hull_meV_per_atom": 9, "magnetic_order": "ferromagnetic", "kind_of_order_is_decided_in_this_method": false}, "notes_on_the_results": {"notes": ["The anisotropy is not settled, since second variation couldn't be solved, and self-consistent runs alone aren't made for an order of so low a symmetry. The finest k-mesh has 36 points, with a smearing of 0.05 eV.", "The remaining notes are on the crystal's structure and ground state.", "The magnetic order is undecided, since the lowest states are too close to rank with confidence.", "The gap depends on the order: in r²SCAN+U+rVV10 and on the same k-points, another state, with opposed spins and no net moment, has a gap that is 0.08 eV wider."]}, "run_times": {"this_calculation": ["r²SCAN single point with force-theorem magnetic anisotropy, stopped by an error (20 atoms, 24 k-points, spin-polarised): 33 s on 16 vCPUs (AMD EPYC).", "r²SCAN single point, 2 runs (20 atoms, spin-polarised): 17 s (24 k-points) and 40 s (36 k-points) on 16 vCPUs.", "pymatgen, Ewald sums of magnetic dipoles: 1 s on 4 vCPUs (AMD EPYC).", "Together these used 24 vCPU-minutes."]}}